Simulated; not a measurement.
{"formula": "CePaAsN2", "space_group": "I4mm", "property": "relaxed structure and formation energy", "method": {"name": "r²SCAN", "program": "dft", "known_error": "On compounds of Pa to Cm in our tests, with or without rVV10, it missed over 50 measured formation enthalpies by 0.07 to 0.08 eV per atom and 147 volumes by 2.2% on average. Its competing phases and elements may have used any of our builds. Put on one zero, their energies agreed within 0.13 meV per atom in nine of ten, but about one magnetic run in fifty ended in another state."}, "notes": ["A learned potential took the relaxation's first steps, and DFT finished it. No distortion of lower symmetry was looked for, except any that an order of spins or orbitals brings, so the crystal may be unstable against one.", "The values with spin–orbit coupling rest on a further run, with no atom moved. All the others leave it out. With Pa to Cm we haven't tested the coupling's effect on the formation energy against measurement, and it can differ much between functionals and between programs.", "The hull is built from a list of measured and predicted phases of these elements, in the same method. Most of those were relaxed by a learned potential and then loosely by DFT, which in a few left the potential's cell as it was.", "In our tests the cohesive energies of Th to Cm missed by up to 1 eV per atom.", "Our list of phases has no other structure of this formula, so none was compared.", "Few compounds of Pa have been made, so a missing competing phase is likelier than usual.", "Protactinium has no stable isotope, so this crystal is radioactive.", "Its two gaps alone don't show whether spin–orbit coupling has inverted the bands.", "With spin–orbit coupling a gap in r²SCAN is usually too narrow, unless the bands are inverted, so it needn't be nearer the real one than the gap without."], "caution": "Some of these results are doubtful; see the notes after them.", "values": {"formation_energy_eV_per_atom": -1.76, "energy_above_hull_meV_per_atom": 1, "cohesive_energy_eV_per_atom": 6.32, "band_gap_eV": 0.41, "gap_is_direct": false, "least_direct_gap_eV": 0.47, "density_g_per_cm3": 8.7, "volume_Å3_per_atom": 18.1, "magnetic_order": "none", "formation_energy_with_spin_orbit_eV_per_atom": -1.779, "band_gap_with_spin_orbit_eV": 0.24, "least_direct_gap_with_spin_orbit_eV": 0.3, "dimensions_of_bonding": 3, "is_polar": true, "nearest_neighbours_Å": {"Pa–N": 2.21, "Ce–N": 2.32, "Ce–As": 3.3}, "neighbours": {"Ce": "4 N at 2.32 Å, 4 As at 3.30 Å and 5 Pa (4 at 3.61 and 1 at 3.71 Å) [CeN₄As₄ square antiprism]", "Pa": "4 N at 2.21 Å, 4 As at 3.30 Å and 5 Ce (4 at 3.61 and 1 at 3.71 Å) [PaN₄As₄ square antiprism]", "As": "4 Ce at 3.30 Å and 4 Pa at 3.30 Å", "N": "2 Pa at 2.21 Å and 2 Ce at 2.32 Å"}, "shortest_distances_of_other_pairs_Å": {"Ce–Ce": 3.86, "Pa–Pa": 3.86}, "lowest_mixture_of_other_formulas": [{"formula": "Pa7N12", "space_group": "R-3", "share_of_atoms": 0.543, "formation_energy_eV_per_atom": -1.9, "structure_is_by_analogy": true}, {"formula": "CeAs", "space_group": "Fm-3m", "share_of_atoms": 0.286, "formation_energy_eV_per_atom": -1.752, "structure_is_from": "the Materials Project"}, {"formula": "CeAsN", "space_group": "Imm2", "share_of_atoms": 0.171, "formation_energy_eV_per_atom": -1.338, "structure_is_from": "Alexandria"}], "energy_above_that_mixture_meV_per_atom": 1}, "structure": {"cell": {"a": 3.86, "c": 12.15}, "sites": [["Ce", "2a", 0, 0, 0], ["Pa", "2a", 0, 0, 0.3054], ["As", "2a", 0, 0, 0.6525], ["N", "4b", 0, 0.5, 0.3946]], "relaxed_in": "r²SCAN", "before_relaxation": {"source": "a calculated one from the Alexandria database", "space_group": "I4mm", "cell": {"a": 3.871, "c": 12.167}, "sites": [["Ce", "2a", 0, 0, 0], ["Pa", "2a", 0, 0, 0.3051], ["As", "2a", 0, 0, 0.6533], ["N", "4b", 0, 0.5, 0.3948]]}}, "notes_on_the_results": {"notes": ["With a gap as narrow as this crystal's, r²SCAN can put the wrong valley lowest, as it does in Ge.", "Through its 4 As and 4 N, Ce shares faces with 4 Ce and 1 Pa, edges with 8 Pa, and corners with 4 Ce and 4 Pa. Through its 4 As and 4 N, Pa shares faces with 1 Ce and 4 Pa, edges with 8 Ce, and corners with 4 Ce and 4 Pa.", "The formation energy is relative to fcc Ce, tetragonal Pa, black As (not its usual form) and N₂ molecules.", "No moments survive from a start with parallel spins.", "The band gap is indirect, from Γ to the zone-boundary point k = (0, 0, 1). The least direct gap lies at Γ. Here k is in the reciprocal axes of the conventional cell.", "In r²SCAN, a gap as narrow as this crystal's is often half the real one, or less."]}, "run_times": {"relaxation_and_ground_state": ["The learned potential PET-MAD, first guess at the structure, which DFT may not use (5 atoms): 10 s on 4 vCPUs (AMD EPYC).", "r²SCAN single point, 4 runs (5 atoms): from 5 s (400 k-points) to 13 s (100 k-points, spin-polarised) on 4 vCPUs, summing to 35 s.", "r²SCAN relaxation (5 atoms, 243 k-points, 6 steps): 21 s on 4 vCPUs (Intel Xeon).", "r²SCAN single point with band energies, 2 runs (5 atoms, 243 k-points): 6 s (bands at 6 k-points) and 23 s (bands at 128 k-points) on 4 vCPUs.", "r²SCAN+SOC single point with band energies (5 atoms, 147 k-points, bands at 9 k-points): 11 s on 4 vCPUs (AMD EPYC).", "r²SCAN+SOC single point with band energies (5 atoms, 147 k-points, with a search for the band edges over many further k-points): 6 s on 16 vCPUs (AMD EPYC).", "Together these used 8.7 vCPU-minutes."]}}